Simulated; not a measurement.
{"material": "amorphous SiO₂/largely crystalline HfO₂ with an oxide layer of 75% P and 25% Ga", "family": "dipole layers between amorphous silica and largely crystalline hafnia", "design": {"dopant": "P", "codopant": "Ga", "share": 25}, "added_cations_1e14_per_cm2": {"Ga": 1.81, "P": 5.44}, "method": "Learned potentials made this structure. NEP89 quenched the two films, and PET-MAD relaxed them, and then, with every mass set to 25 u, melted the middle of the stack at 5000 K, held it at 3200 K for 4.5 ps, cooled it to 1400 K in 9 ps and then to 100 K, and relaxed it. r²SCAN at 500 eV (PAW, Γ point, dipole correction) then relaxed it for up to 12 steps, towards 0.12 eV/Å. Atoms tagged 0 stayed where the potentials put them, and those tagged 2 moved as one body. The undoped stacks' and crystalline oxides' values were calculated beforehand in the DFT code, with the same PAW files. A threshold shift is the vacuum step of a blank, which is the same stack with a layer of HfO₂, less this stack's. In trials with P alone, no chain of bonds joined the silica to the hafnia in 3 of 16 cells. The shift of such a cell is that of two separate faces with the oxide between them, and not of a bonded gate stack.", "check_against_measurements": "This method missed its check: for six elements, differences between mean shifts were 0.32 V off, where 0.25 was allowed and predicting no change gives 0.44. That supports a large change's direction, and not its size. The other quantities are unchecked. No measured shift was compared for Ga. No measured shift was compared for P.", "limits": "There is no silicon channel, gate metal or fixed charge, and the layer was put at the interface by hand. The potentials have no explicit long-range electrostatics. PET-MAD's energies favour large dipoles more than r²SCAN's do, so it probably exaggerates differences between layers. The slab's free faces can set its gap. The melt's height is fixed by an assumed volume for each oxide, which the added thickness mostly repeats.", "note": "This is one small glass. Its step scatters from glass to glass by 0.6 to 1.2 V, depending on the layer, so only the mean of many is a prediction. A state's shares are as the DFT code divides it among the atoms, and another division would give other shares.", "zero_of_the_shifts": "The blank only adds HfO₂ to HfO₂, which should shift nothing, yet its vacuum step lies 0.26 ± 0.05 V from that of the stack with no layer, for an unknown cause. So the zero of these shifts is unsure by about that much, and those from the blank were mostly more negative than the measured ones.", "threshold_shift_of_all_cells_V": {"mean": -0.287, "standard_error": 0.1, "cells": 124, "mean_from_the_stack_with_no_layer": -0.021}, "r2SCAN": {"vacuum_step_hafnia_less_silica_eV": -0.495, "slab_gap_eV": 4.281, "highest_filled_state_shares": {"Si": 0.0, "O": 0.96, "Hf": 0.04, "P": 0.0, "Ga": 0.0}, "lowest_empty_state_shares": {"Si": 0.0, "O": 0.45, "Hf": 0.53, "P": 0.0, "Ga": 0.01}, "threshold_shift_V": -0.985, "largest_force_left_eV_per_angstrom": 0.045, "dopants": {"Ga": {"effective_coordination_number": 3.9, "oxygen_bond_angstrom": 1.835, "share_of_its_oxygens_on_Si": 0.25, "share_of_its_oxygens_on_Hf": 0.0}, "P": {"effective_coordination_number": 3.95, "oxygen_bond_angstrom": 1.531, "share_of_its_oxygens_on_Si": 0.29, "share_of_its_oxygens_on_Hf": 0.46}}, "Si_O_Si_bridges": 40, "oxygens_on_one_Si": 16, "O_O_bonds": 0}, "structure_from_the_learned_potentials": {"cell_angstrom": [10.5, 10.5, 30.0], "elements": "Si O Si O O O O O O Si O O Si O O O Si O O O Si O O O Si O O O O O Si O Si Si Si Si Si Si O O O O O Si Si O O O Si O O Si O Si Si O O Si O Si O O O O Si O O O O O Si O O Hf O O O O O O O O Hf Hf O Hf O O Hf O O O O O O O O O Hf Hf Hf Hf Hf Hf Hf O Hf O O O O O Hf Hf Hf Hf O O O Hf O O O Hf O O O Hf O O O O O Hf Hf O O O O Hf O Hf O O P O P P P O O P O O O Ga O O O O O P O O O O O Ga O O", "tags": "00101001100001000111111100000101000011100011011011010110011001000110111021122122111211212121211222121211122111121121221122221122221212211212122111111111111111111111111111", "positions_angstrom": [[4.132, 8.754, 5.956], [2.688, 8.373, 5.255], [8.944, 7.495, 16.728], [7.721, 10.191, 6.318], [1.307, 8.542, 11.455], [3.812, 10.216, 6.564], [1.936, 1.716, 6.075], [3.887, 2.768, 10.287], [1.984, 0.034, 12.959], [5.612, 3.394, 6.668], [0.353, 2.418, 8.165], [10.269, 0.332, 6.671], [8.254, 7.881, 8.492], [9.439, 2.748, 10.373], [8.756, 3.938, 7.927], [3.432, 5.638, 8.375], [9.342, 2.672, 8.758], [1.404, 1.951, 10.448], [1.854, 6.432, 13.085], [6.096, 1.578, 10.146], [4.65, 8.183, 10.802], [6.111, 4.25, 10.702], [8.824, 8.701, 11.993], [1.732, 6.292, 10.272], [0.407, 1.832, 6.626], [3.043, 1.366, 8.344], [9.001, 9.326, 8.475], [4.945, 4.82, 6.245], [0.233, 7.231, 5.576], [10.003, 0.459, 11.616], [9.237, 6.753, 6.014], [3.625, 7.969, 9.576], [8.638, 3.799, 6.3], [2.546, 6.866, 9.0], [3.883, 5.871, 6.82], [1.753, 7.31, 6.102], [1.192, 6.926, 11.701], [6.06, 0.346, 11.176], [3.06, 0.071, 10.584], [9.83, 2.774, 5.799], [2.514, 5.866, 5.924], [5.71, 3.415, 8.272], [0.54, 4.361, 14.555], [8.953, 2.444, 18.299], [7.04, 8.724, 6.098], [5.116, 0.696, 12.473], [1.98, 5.465, 16.683], [8.46, 1.379, 8.28], [5.434, 3.048, 9.834], [7.591, 0.326, 11.744], [4.424, 7.41, 6.844], [8.675, 7.141, 11.454], [5.634, 8.903, 5.294], [6.171, 5.528, 11.706], [0.064, 1.994, 11.288], [9.16, 6.843, 7.637], [8.917, 5.226, 5.587], [2.862, 1.54, 9.925], [8.097, 7.309, 9.96], [3.354, 1.25, 6.776], [6.888, 8.104, 7.62], [10.119, 6.516, 11.66], [7.098, 3.296, 6.003], [4.581, 2.198, 6.264], [8.854, 0.055, 7.43], [8.275, 7.801, 15.316], [8.941, 10.348, 13.817], [1.863, 7.658, 7.721], [7.629, 6.119, 12.123], [5.36, 6.771, 11.094], [2.504, 9.6, 11.798], [8.114, 7.74, 5.352], [9.052, 1.609, 24.691], [5.418, 10.422, 18.173], [7.348, 5.189, 21.124], [6.243, 1.606, 24.741], [9.053, 5.111, 24.689], [9.202, 6.273, 19.549], [1.313, 3.357, 22.93], [3.808, 8.607, 24.692], [3.726, 10.437, 19.251], [8.135, 8.351, 20.956], [6.362, 8.381, 15.829], [10.347, 10.356, 24.318], [5.306, 7.33, 20.22], [3.065, 3.297, 20.476], [3.803, 1.614, 24.687], [10.093, 3.563, 18.461], [7.68, 1.608, 23.218], [5.455, 1.778, 17.492], [3.844, 6.856, 22.733], [7.584, 3.004, 18.973], [9.059, 8.609, 24.692], [4.892, 3.038, 20.075], [9.739, 6.104, 16.852], [3.8, 5.111, 24.693], [6.242, 5.107, 24.743], [3.838, 3.364, 22.732], [6.2, 3.546, 17.322], [5.097, 6.858, 24.318], [3.427, 6.932, 20.447], [2.432, 5.109, 23.216], [6.722, 3.381, 20.662], [8.51, 10.403, 20.42], [7.047, 6.676, 19.56], [6.563, 3.358, 22.929], [10.35, 6.858, 24.314], [1.213, 10.262, 18.144], [5.756, 9.484, 14.173], [7.639, 1.636, 21.175], [3.729, 4.815, 14.642], [9.089, 3.356, 22.735], [0.201, 5.427, 18.403], [8.243, 0.969, 15.48], [7.68, 5.108, 23.218], [1.973, 10.28, 20.035], [9.092, 10.356, 22.734], [0.994, 5.108, 24.74], [5.423, 6.68, 14.963], [10.1, 7.482, 20.867], [0.993, 1.607, 24.745], [6.249, 8.609, 24.744], [6.566, 10.357, 22.926], [5.092, 3.358, 24.316], [2.787, 5.126, 21.145], [2.234, 4.126, 18.719], [6.568, 6.859, 22.932], [5.1, 10.356, 24.316], [1.316, 10.358, 22.93], [3.843, 10.354, 22.735], [10.456, 9.382, 20.397], [9.093, 6.859, 22.732], [8.202, 2.497, 16.811], [2.435, 8.609, 23.218], [2.429, 1.608, 23.219], [2.149, 1.598, 20.972], [3.544, 6.244, 18.494], [1.319, 6.86, 22.924], [6.345, 5.092, 18.631], [10.343, 3.356, 24.318], [9.361, 1.068, 19.008], [7.685, 8.608, 23.219], [1.0, 8.606, 24.741], [2.496, 8.606, 21.061], [0.482, 9.89, 16.867], [0.45, 2.842, 12.601], [8.853, 10.193, 12.344], [3.083, 5.023, 17.716], [5.208, 5.228, 14.587], [6.881, 10.133, 19.406], [3.794, 8.644, 12.103], [0.304, 2.901, 14.177], [5.556, 4.964, 13.087], [6.114, 4.306, 15.402], [1.419, 2.079, 14.83], [2.257, 0.452, 14.661], [6.494, 1.392, 14.411], [4.076, 0.782, 14.778], [1.15, 6.67, 19.758], [10.175, 8.584, 17.134], [7.15, 10.173, 16.475], [5.361, 0.453, 14.025], [9.404, 2.455, 14.45], [5.74, 9.393, 10.542], [1.548, 9.659, 15.767], [7.625, 7.569, 17.725], [4.994, 8.796, 17.143], [2.021, 5.416, 14.611], [4.191, 4.186, 17.174], [10.026, 0.463, 16.388]]}, "structure_after_r2SCAN": {"cell_angstrom": [10.5, 10.5, 30.0], "elements": "Si O Si O O O O O O Si O O Si O O O Si O O O Si O O O Si O O O O O Si O Si Si Si Si Si Si O O O O O Si Si O O O Si O O Si O Si Si O O Si O Si O O O O Si O O O O O Si O O Hf O O O O O O O O Hf Hf O Hf O O Hf O O O O O O O O O Hf Hf Hf Hf Hf Hf Hf O Hf O O O O O Hf Hf Hf Hf O O O Hf O O O Hf O O O Hf O O O O O Hf Hf O O O O Hf O Hf O O P O P P P O O P O O O Ga O O O O O P O O O O O Ga O O", "tags": "00101001100001000111111100000101000011100011011011010110011001000110111021122122111211212121211222121211122111121121221122221122221212211212122111111111111111111111111111", "positions_angstrom": [[4.132, 8.754, 5.956], [2.688, 8.373, 5.255], [8.775, 7.785, 16.694], [7.721, 10.191, 6.318], [1.265, 8.626, 11.356], [3.812, 10.216, 6.564], [1.936, 1.716, 6.075], [3.847, 2.823, 10.263], [1.921, 0.048, 12.965], [5.612, 3.394, 6.668], [0.353, 2.418, 8.165], [10.269, 0.332, 6.671], [8.254, 7.881, 8.492], [9.408, 2.775, 10.363], [8.756, 3.938, 7.927], [3.432, 5.638, 8.375], [9.342, 2.672, 8.758], [1.37, 1.971, 10.456], [1.776, 6.611, 13.078], [6.057, 1.615, 10.102], [4.61, 8.226, 10.783], [6.074, 4.296, 10.705], [8.769, 8.762, 12.057], [1.725, 6.324, 10.276], [0.407, 1.832, 6.626], [3.043, 1.366, 8.344], [9.001, 9.326, 8.475], [4.945, 4.82, 6.245], [0.233, 7.231, 5.576], [9.938, 0.503, 11.626], [9.237, 6.753, 6.014], [3.612, 7.992, 9.541], [8.638, 3.799, 6.3], [2.546, 6.866, 9.0], [3.883, 5.871, 6.82], [1.753, 7.31, 6.102], [1.147, 7.021, 11.663], [5.997, 0.398, 11.144], [3.038, 0.121, 10.584], [9.83, 2.774, 5.799], [2.514, 5.866, 5.924], [5.71, 3.415, 8.272], [0.462, 4.522, 14.46], [8.702, 2.76, 18.266], [7.04, 8.724, 6.098], [5.013, 0.811, 12.388], [1.806, 5.774, 16.584], [8.46, 1.379, 8.28], [5.402, 3.09, 9.834], [7.518, 0.361, 11.715], [4.424, 7.41, 6.844], [8.631, 7.213, 11.475], [5.634, 8.903, 5.294], [6.134, 5.587, 11.698], [0.023, 2.025, 11.289], [9.16, 6.843, 7.637], [8.917, 5.226, 5.587], [2.831, 1.583, 9.92], [8.066, 7.367, 9.972], [3.354, 1.25, 6.776], [6.888, 8.104, 7.62], [10.082, 6.597, 11.611], [7.098, 3.296, 6.003], [4.581, 2.198, 6.264], [8.854, 0.055, 7.43], [8.136, 8.089, 15.272], [8.815, 10.515, 13.827], [1.863, 7.658, 7.721], [7.593, 6.171, 12.126], [5.343, 6.824, 11.055], [2.461, 9.652, 11.785], [8.114, 7.74, 5.352], [8.71, 1.959, 24.643], [5.154, 10.679, 18.12], [7.032, 5.541, 21.078], [5.9, 1.957, 24.693], [8.71, 5.461, 24.64], [8.944, 6.562, 19.544], [0.97, 3.708, 22.881], [3.466, 8.958, 24.644], [3.466, 10.709, 19.214], [7.851, 8.671, 20.899], [6.199, 8.612, 15.82], [10.005, 10.706, 24.269], [5.02, 7.665, 20.172], [2.8, 3.65, 20.45], [3.461, 1.964, 24.639], [9.856, 3.864, 18.424], [7.338, 1.959, 23.17], [5.204, 2.045, 17.462], [3.502, 7.207, 22.684], [7.352, 3.378, 18.94], [8.716, 8.96, 24.643], [4.625, 3.443, 19.996], [9.556, 6.386, 16.834], [3.458, 5.462, 24.644], [5.9, 5.457, 24.694], [3.495, 3.715, 22.684], [5.931, 3.825, 17.328], [4.755, 7.208, 24.27], [3.137, 7.279, 20.414], [2.089, 5.459, 23.168], [6.456, 3.717, 20.623], [8.224, 10.728, 20.384], [6.769, 7.008, 19.516], [6.221, 3.708, 22.88], [10.007, 7.208, 24.265], [0.976, 10.599, 18.133], [5.631, 9.68, 14.133], [7.312, 1.956, 21.125], [3.62, 5.028, 14.594], [8.747, 3.707, 22.686], [-0.053, 5.738, 18.426], [8.06, 1.224, 15.452], [7.337, 5.459, 23.169], [1.717, 10.622, 20.016], [8.75, 10.707, 22.686], [0.651, 5.459, 24.691], [5.336, 6.881, 14.892], [9.819, 7.818, 20.842], [0.65, 1.957, 24.697], [5.907, 8.96, 24.695], [6.224, 10.707, 22.878], [4.75, 3.709, 24.267], [2.476, 5.472, 21.1], [1.97, 4.459, 18.666], [6.226, 7.21, 22.883], [4.758, 10.707, 24.268], [0.974, 10.709, 22.881], [3.5, 10.705, 22.687], [10.174, 9.716, 20.375], [8.75, 7.21, 22.683], [7.965, 2.748, 16.781], [2.093, 8.96, 23.17], [2.086, 1.959, 23.17], [1.88, 1.951, 20.926], [3.279, 6.559, 18.458], [0.976, 7.21, 22.876], [6.094, 5.46, 18.546], [10.001, 3.707, 24.27], [9.085, 1.387, 18.988], [7.342, 8.959, 23.171], [0.657, 8.957, 24.693], [2.202, 8.946, 21.03], [0.296, 10.162, 16.854], [0.37, 2.91, 12.58], [8.772, 10.269, 12.369], [2.847, 5.34, 17.674], [5.095, 5.426, 14.554], [6.618, 10.422, 19.348], [3.741, 8.676, 12.076], [0.196, 3.058, 14.145], [5.472, 5.087, 13.074], [5.971, 4.511, 15.406], [1.288, 2.222, 14.814], [2.149, 0.611, 14.635], [6.366, 1.607, 14.292], [3.959, 0.996, 14.695], [0.883, 7.035, 19.727], [10.002, 8.853, 17.144], [6.936, 10.443, 16.422], [5.242, 0.642, 13.95], [9.281, 2.672, 14.427], [5.686, 9.443, 10.515], [1.388, 9.897, 15.79], [7.438, 7.873, 17.667], [4.783, 9.038, 17.078], [1.907, 5.618, 14.611], [3.953, 4.483, 17.158], [9.826, 0.703, 16.346]]}, "run_times": ["melt and quench of 2 cells with the learned potential PET-MAD, 64 runs (170 atoms): 2,056 to 5,456 s each on 4 vCPUs (AMD EPYC, Intel Xeon).", "r²SCAN relaxation, 127 runs (170 atoms): 117 to 1,226 s each on 16 vCPUs (AMD EPYC, Intel Xeon).", "HSE06 single point, 4 runs (170 atoms): 515 to 1,251 s each on 16 vCPUs (AMD EPYC, Intel Xeon)."]}